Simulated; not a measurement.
{"formula": "KCuZrSe3", "space_group": "Cmcm", "property": "point defect", "of": {"defect": "Sm on Cu's site"}, "method": {"name": "DD-RSH-CAM supercell at one k-point, with the atoms held where r²SCAN left them after a search in PBEsol, and corrected for its size, with the 4f electrons of Sm held in the core, as many as Sm³⁺ has", "program": "VASP 6.6.1, with our DFT code for the band gap and the permittivities, our DFT code for the step to the valence-band top, and pydefect 0.10.1 for the correction", "known_error": "This sort of defect wasn't checked systematically, but donors' levels deeper than 0.1 eV were 0.4 eV from measured ones on average, and anion vacancies' 0.2 eV; any level at which the 4f shell of Sm gains or loses an electron is missing, and so is any charge that needs one. Any check of this hybrid's levels against measurement, here or in the notes, used r²SCAN's step from the supercell's highest filled level to the valence-band top. None was repeated with the hybrid's own step, which is used here. That step is calculated in our DFT code, and is taken to be the same in VASP."}, "notes": ["The 4f electrons of Sm are held in the core, so any band edge, level or trapping that they would bring is left out.", "Only the nearest neighbours are listed, so longer bonds may be left out.", "A shallow level's depth isn't the hybrid's own, since the model takes its mass and permittivity from the study in r²SCAN.", "The remaining notes are on the crystal's structure and ground state.", "r²SCAN puts Cu's and Ag's filled d levels too high, so such a compound's gap is typically 0.6 to 1.1 eV too narrow, and can close."], "caution": "Some of these results are doubtful; see the notes after them.", "structure": {"cell": {"a": 3.898, "b": 14.682, "c": 10.206}, "sites": [["K", "4c", 0, 0.2519, 0.25], ["Cu", "4c", 0, 0.5328, 0.25], ["Zr", "4a", 0, 0, 0], ["Se", "4c", 0, 0.9328, 0.25], ["Se", "8f", 0, 0.3765, 0.5541]], "relaxed_in": "r²SCAN", "starting_structure": "a calculated one from the Materials Project"}, "values": {"host_band_gap_eV": 1.26, "stable_charges": [2, 1, 0], "further_charges_may_be_stable": true, "transition_levels": [{"charges": "+2/+1", "above_valence_band_eV": 1.24, "below_conduction_band_eV": 0.02, "kind": "shallow donor"}, {"charges": "+1/0", "above_valence_band_eV": null, "below_conduction_band_eV": null}]}, "ground_state": {"method": "r²SCAN", "program": "our DFT code", "energy_above_hull_meV_per_atom": 0, "magnetic_order": "none"}, "notes_on_the_results": {"notes": ["Those differ slightly, which adds to the error of any difference between the runs, and can by itself fail a check.", "Charges from +2 to 0 were calculated, in a supercell of 60 atoms whose images lie 10.2 Å apart. There, at one mean-value k-point, away from Γ, VASP relaxed ten defect structures with PBEsol, and then, with r²SCAN, the best at each charge that the defect held. A relaxation stops, often at its first step in the second functional, once it is predicted to gain under 4 meV more in the first or 8 meV in the second, and that gain is counted. One that runs out of steps may have up to 50 meV left. The size correction (after Kumagai and Oba) uses a static permittivity of 8 to 137 by axis, from our DFT code's perturbation theory with r²SCAN. That functional gives this crystal a direct gap of only 0.51 eV, so the permittivity is a rough one, from a coarse k-mesh that avoids the points of high symmetry.", "VASP then ran DD-RSH-CAM on two of the defect's structures and on the perfect cell, with the atoms held. Those are the states that were stable in r²SCAN or might become so, and the hybrid hasn't tested any other charge. The valence-band top is the perfect cell's highest level, moved by DD-RSH-CAM's own step from its k-point to the true top, and the gap of 1.3 eV is DD-RSH-CAM's by our DFT code. The step from the perfect cell's highest filled level to the valence-band top is 0.20 eV, by two DD-RSH-CAM runs in our DFT code on r²SCAN's structures: the perfect supercell at its one k-point, and the crystal's own cell on a k-mesh. Having only one k-point shifts that level, usually downwards through the exact exchange, and counting the step from it cancels that error. DD-RSH-CAM's share of exact exchange falls from 100% at short range to 11% at long range, which is the inverse of the crystal's electronic permittivity, and is half way between at 0.4 Å. Where a band edge is made of d levels whose shell isn't full, DD-RSH-CAM's gap can be far too wide: by 1 to 3 eV in the monoxides from MnO to NiO (Liu et al., 2020, J. Phys.: Condens. Matter 32, 015502). In our tests it is 0.7 eV too wide in TiO₂, whose shell is empty, and in LiCoO₂, whose cobalt has no moment, it is 6.5 eV where HSE06 gives 4.2. In our tests DD-RSH-CAM gives Cu₂O its measured gap, but makes those of CuCl, CuBr and CuI 0.5 to 0.8 eV too wide.", "As the Fermi level rises through the gap, the defect's charge goes from +2 to +1, then 0. (+2/+1) is shallow: no deeper state of its electron was found, and a hydrogen-like model with a calculated band mass of 0.58 free-electron masses binds it by roughly 0.018 eV. (+1/0) isn't settled: at a charge of 0, its electron might trap itself in so polar a crystal, and no distortion that would trap it was calculated. It isn't known whether the defect can turn negative.", "Counting from the valence-band top, the study from r²SCAN's energies, in HSE06's gap of 1.0 eV, has (+2/+1) at 0.78 eV; (+1/0) not settled. That puts (+2/+1) 0.24 eV below HSE06's conduction-band bottom. That study's energy at a charge of +1 isn't plain r²SCAN's, whose self-interaction tends to spread a carrier. The trapped electron's energy is taken from its orbital, as calculated in the same structure without that carrier. Not all of that study's levels are settled.", "At a charge of +2, it has 4 Se at 2.65 to 2.70 Å, where Cu had 4 Se at 2.40 to 2.44 Å, and lies 0.3 Å off the site.", "In DD-RSH-CAM some of the charge is in a band at a charge of +1, so that state is left out.", "These further numbers aren't settled. A state at a charge of +1 isn't counted, since some of the charge is in a band. If it is counted, then by DD-RSH-CAM's own states, at +2 and +1, (+2/+1) lies 0.09 eV below the conduction-band bottom. The energy of so spread an electron depends on the cell. At its one k-point, the perfect crystal's lowest empty level lies 0.13 eV above the conduction-band bottom, and the electron gains up to 0.18 eV by exchange with itself."]}, "run_times": {"this_property": ["Our DFT code, r²SCAN DFPT permittivity and Born charges with their ground state (12 atoms, 144 k-points, further k-points of its own for the field's response): 4.6 min on 4 vCPUs (AMD EPYC 9R45).", "Our DFT code, RPA@r²SCAN dielectric matrix at one q-point with its ground state (12 atoms, 3 k-points, 1,218 empty bands, 150 eV screening cutoff): 19 s on 16 vCPUs (AMD EPYC).", "Our DFT code, DD-RSH-CAM single point (12 atoms, 81 k-points): 96 s on 16 vCPUs (AMD EPYC 9R45).", "Our DFT code, DD-RSH-CAM's screened stand-in single point with band energies (12 atoms, 81 k-points, bands at 3 k-points): 2.8 min on 16 vCPUs (AMD EPYC).", "Our DFT code, r²SCAN single point (12 atoms, 48 k-points): 15 s on 4 vCPUs (Intel Xeon Platinum 8488C).", "Our DFT code, HSE06 single point with band energies (12 atoms, 81 k-points, bands at 3 k-points): 5.0 min on 16 vCPUs (Intel Xeon).", "Our DFT code, r²SCAN single point with band energies (12 atoms, 81 k-points, bands at 4 k-points): 9 s on 4 vCPUs (AMD EPYC).", "Our DFT code, r²SCAN DFPT permittivity and Born charges with their ground state (12 atoms, 48 k-points): 2.6 min on 16 vCPUs (AMD EPYC).", "Our DFT code, r²SCAN DFPT Γ-point phonons with their ground state (12 atoms, 48 k-points): 41 min on 16 vCPUs (Intel Xeon).", "pydefect, finite-size charge corrections, 11 runs: 2 to 5 s each on 4 vCPUs, summing to 39 s.", "Our DFT code, DD-RSH-CAM single point of the perfect supercell for the step to the valence-band top (60 atoms, 1 k-point): 94 s on 16 vCPUs (Intel Xeon).", "Our DFT code, DD-RSH-CAM single point with band edges for the step to the valence-band top (12 atoms, 84 k-points): 97 s on 16 vCPUs (Intel Xeon).", "Its runs, timed or not, include those on the perfect crystal, and the semilocal search for the defect's structures."]}}